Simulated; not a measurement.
{"formula": "CaFe2SiC", "space_group": "Cmcm", "property": "magnetic ground state among collinear orders", "method": {"name": "r²SCAN", "program": "dft", "known_error": "On metals of V to Ni other than oxides and halides in our tests, it told rightly whether a magnet has a net moment or is an antiferromagnet in 82 of 96, made strong magnets' net moments 14% too large on average, and gave moments to 13 of 22 that have no magnetic order. Its competing phases and elements may have used any of our builds. Put on one zero, their energies agreed within 0.13 meV per atom in nine of ten, but about one magnetic run in fifty ended in another state."}, "notes": ["The moments are spins alone, and a site's is that within a sphere whose radius is about 0.4 of its atom's shortest bond.", "r²SCAN puts the magnetic metals Cr, Fe and Co too low in energy beside many of their compounds, so one that has been made can seem unstable, most of all where that element is among its competing phases.", "Plain r²SCAN's moments in the antiferromagnetic metals that we tested were about right where the measured ones are large, but 1 to 2 μB too high where those are about 2 μB or less. Plain r²SCAN also gives moments, small or large, to many metals that have no magnetic order."], "caution": "Some of these results are doubtful; see the notes after them.", "structure": {"cell": {"a": 3.679, "b": 10.471, "c": 7.027}, "sites": [["Ca", "4c", 0, 0.4564, 0.25], ["Fe", "8f", 0, 0.1667, 0.0556], ["Si", "4c", 0, 0.7328, 0.25], ["C", "4a", 0, 0, 0]], "relaxed_in": "r²SCAN", "starting_structure": "a calculated one, made by putting other elements into a structure from the Materials Project or the Crystallography Open Database and relaxing it with the learned potential PET-OMat"}, "values": {"magnetic_order": "antiferromagnetic", "kind_of_order_is_decided_in_this_method": true, "net_moment_μB_per_formula_unit": 0.0, "site_moments_μB": {"Fe": [1.65, -1.65], "Si": [0.1, -0.1]}, "list_of_orders": [{"order": "the ground state's order (spins opposed in none of the Fe–Fe pairs at 2.65 Å, none at 2.73 Å and all at 3.58 Å)", "energy_meV_per_magnetic_atom": -46}, {"order": "parallel spins", "energy_meV_per_magnetic_atom": 0}, {"order": "spins opposed in none of the Fe–Fe pairs at 2.65 Å, all at 2.73 Å and none at 3.58 Å", "energy_meV_per_magnetic_atom": 16.6}, {"order": "spins opposed in all of the Fe–Fe pairs at 2.65 Å, all at 2.73 Å and all at 3.58 Å", "energy_meV_per_magnetic_atom": 18.0}]}, "ground_state": {"method": "r²SCAN", "program": "dft", "energy_above_hull_meV_per_atom": 140}, "notes_on_the_results": {"notes": ["By their coarse meshes of k-points, the list's energies can be several meV off.", "Spins are parallel out to 2.73 Å, and opposed in all of the Fe–Fe pairs at 3.58 Å and in none at 3.68 Å. The spins form (010) layers 1.7 to 3.5 Å apart, two up and two down.", "This is the lowest state found from 25 collinear starts. The list's distances and energies, per Fe, are from rougher runs with fewer k-points, on one structure close to the final one. With the two compared states relaxed and with the full k-points, this state lies 30 meV per Fe below parallel spins. The list leaves out further states, from +40 up."]}}